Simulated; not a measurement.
{"what": "The passage of one Al atom through monolayer 1H-MoSe₂ with a vacancy of one Mo and three of its Se neighbours (cut from the upper face).", "series": ["Metals through monolayer 1H-MoSe₂ with a vacancy of one Mo and three of its Se neighbours (cut from the upper face) (the metal changes)", "Al through openings in monolayer 1H-MoSe₂ (the opening changes)"], "method": "Plane-wave PAW DFT in our DFT code, with a smooth cutoff about 450 eV, Gaussian smearing of 0.01 eV, a dipole correction and a search for lower electronic states at each minimum and top. Structures, and every value that names no other method, are from r²SCAN+rVV10 on Γ alone, at its own lattice constant. The values of HSE06+rVV10, rev-vdW-DF2, RPBE are single points at those structures, and not their own minima or saddles. HSE06's rVV10 has our DFT code's own fitted damping. RPBE has no dispersion. Each value under energies includes the change that r²SCAN+rVV10 gave on a Γ-centred 3×3 k-mesh. The periodic cell is neutral, with one guest, and the sheet free-standing, with no substrate, metal film or field. Energies are static, with no zero-point or thermal terms, and with collinear spin and no spin–orbit coupling.", "search": "The learned potential PET-MAD-S 1.6 proposed the structures: it dropped the atom on up to ten spots of each face (or of one, where they're alike) and put it at 16 random places in the sheet, all within 2.5 Å of the defect's middle, and relaxed 1 way through, of which 1 had its minima relaxed in DFT. The minima and tops given here were then relaxed in r²SCAN+rVV10, with every atom free and the cell fixed, the tops by a climbing elastic band. The atom was also dropped into the widest channel, and straight over the potential's best landing, in r²SCAN+rVV10 itself. The path is the lowest over all those hops, which may be joined through copies by symmetry. Hops that looked far lower than the highest weren't climbed. No search was made for a path on which one of the sheet's atoms goes on in the guest's place, so a lower route may exist. Bands were split at their relaxed dips, which then count as stops.", "lab_check": "The barriers are unchecked, as we found no measured one for a metal's passage through a known opening. Against related measurements, mostly on supported sheets or bulk crystals, r²SCAN+rVV10 missed two of our marks. Taking a top under the free atom's energy plus 0.3 eV as passable, it gave 4 of 5 reported outcomes (3 of them inferred with DFT's help), but not the only one that was blocked, Au at bilayer silica. For K on graphene it gave a binding 46% (0.46 eV) stronger, and a height just over 7% lower, than those on graphite, against marks of 25% and 7%. It met our marks on 6 bond lengths in graphene's holes (1.2% off on average; 4 are EXAFS fits of N-doped carbon powders) and on adatoms' sites and magnetism (5 of 6 right, but not Co's site).", "known_errors": "The search can miss a lower path or minimum. A second one, with other random starts and twice the effort, moved 5 of 58 random cases' barriers by over 0.1 eV: one down by 0.4 eV (53%), and four up by 8 to 14%. Another learned potential led DFT to a barrier over 0.1 eV lower in 2 of 27 (by 4 to 5%), and to such a deeper minimum in 1 of 28 (by 7% of its binding). Cells about twice as large moved 10 barriers by 0.05 eV on average (1.5% of their mean, but 45% of the smallest), and their binding energies by up to 7%, though the cases that depend most on the k-mesh weren't among them. In 4 cases VASP, on the same structures, differed by up to 0.02 eV in the barrier (at most 8%) and up to 0.13 eV in the binding energy (29% of that one).", "definitions": "A minimum counts if the guest has pulled none of the sheet's atoms from its place and lies within 3.3 Å of the defect's axis, or else only where no other was found. A landing is the lowest such one that an atom dropped from that side relaxed into, which can lie within the sheet, or at which the proposed paths stopped at over 2.2 Å from the middle on that side, if the way from there has the same top. A barrier is the path's top over that landing, so it leaves out the energy to get away again afterwards. The binding energy is the free atom's and the empty sheet's, less that of the deepest minimum that counts, which needn't lie on the path. A height is over the sheet's middle plane, as that lies about the atom. The solid metal is fcc Al. Where the atom slides on from such a landing, over humps of under 0.1 eV, to a minimum that still lies over 0.2 Å on its side, that is the landing instead.", "empty_sheet": {"cell": "Mo26Se51", "unstrained_lattice_constant_A": 3.304, "faces_are_alike": false, "widest_straight_channel_radius_to_the_nuclei_A": 1.8, "cell_moment_muB": {"r²SCAN+rVV10": 0.0, "HSE06+rVV10": 0.0, "rev-vdW-DF2": 0.0, "RPBE": 0.0}, "highest_filled_and_lowest_empty_level_from_the_upper_vacuum_eV": {"r²SCAN+rVV10": [-5.38, -4.5], "HSE06+rVV10": [-5.7, -4.41]}, "about": "This is the lowest form that was found from starts near the plain cut. One whose atoms have hopped to other sites could be lower.", "largest_move_as_the_opening_relaxed_A": 2.61, "rebuilt": "Its lowest form that was found, which is used here, has moved one Se from a height of -1.7 to 0.9 Å."}, "free_atom_moment_muB": {"r²SCAN+rVV10": 1.0, "HSE06+rVV10": 1.0, "rev-vdW-DF2": 1.0, "RPBE": 1.0}, "outcome": "From below the atom can stop at a height of -1.1 Å, but a way that never rises more than 0.1 eV above that leads on to a minimum that is 0.17 eV lower, in r²SCAN+rVV10 on the coarser k-mesh. So that minimum is taken as the landing. In r²SCAN+rVV10 the opening holds the atom 3.1 eV more tightly than the perfect sheet does, so getting away costs more than passing.", "energies": {"barrier_from_above_eV": {"r²SCAN+rVV10": 0.32, "HSE06+rVV10": 0.42, "rev-vdW-DF2": 0.29, "RPBE": 0.25}, "barrier_from_below_eV": {"r²SCAN+rVV10": 0.08, "HSE06+rVV10": 0.18, "rev-vdW-DF2": 0.04, "RPBE": 0.02}, "binding_energy_eV": {"r²SCAN+rVV10": 4.48, "HSE06+rVV10": 4.58, "rev-vdW-DF2": 4.07, "RPBE": 3.78}, "top_over_the_free_atom_eV": {"r²SCAN+rVV10": -4.17, "HSE06+rVV10": -4.16, "rev-vdW-DF2": -3.78, "RPBE": -3.52}, "deepest_minimum_over_the_solid_metal_eV": {"r²SCAN+rVV10": -0.75}, "top_over_the_solid_metal_eV": {"r²SCAN+rVV10": -0.43}, "deepest_minimum_over_an_adatom_on_the_perfect_sheet_eV": {"r²SCAN+rVV10": -3.12, "HSE06+rVV10": -3.1, "rev-vdW-DF2": -2.8, "RPBE": -2.99}, "top_over_an_adatom_on_the_perfect_sheet_eV": {"r²SCAN+rVV10": -2.8, "HSE06+rVV10": -2.68, "rev-vdW-DF2": -2.52, "RPBE": -2.74}}, "agreement": {"barrier_from_above": "The 4 functionals span 0.17 eV (53% of r²SCAN+rVV10's value), and agree on the sign.", "binding_energy": "The 4 functionals span 0.80 eV (18% of r²SCAN+rVV10's value), and agree on the sign.", "top_over_the_free_atom": "The 4 functionals span 0.65 eV (16% of r²SCAN+rVV10's value), and agree on the sign."}, "rates": {"about": "log₁₀ of the passages a second of an atom at the upper landing, by Arrhenius's law with an assumed, and not calculated, attempt frequency of 10¹³ per second. It leaves out getting away on the far side, and the atom's leaving by easier ways.", "at_100_C": {"r²SCAN+rVV10": 8.7, "HSE06+rVV10": 7.3, "rev-vdW-DF2": 9.1, "RPBE": 9.6, "spread_in_decades": 2.3}, "at_400_C": {"r²SCAN+rVV10": 10.6, "HSE06+rVV10": 9.9, "rev-vdW-DF2": 10.8, "RPBE": 11.1, "spread_in_decades": 1.3}}, "landing_from_above": {"height_A": -0.07, "nearest_neighbours_A": {"Se": [2.38, 2.42, 2.43], "Mo": [2.67, 2.85]}, "guest_hirshfeld_moment_muB": 0.05, "guest_bader_charge_e": 1.75, "largest_move_of_a_sheet_atom_A": 0.67, "cell_moment_muB": {"r²SCAN+rVV10": 1.0, "HSE06+rVV10": 1.0, "rev-vdW-DF2": 1.0, "RPBE": 1.0}, "highest_filled_and_lowest_empty_level_from_the_upper_vacuum_eV": {"r²SCAN+rVV10": [-5.25, -4.86], "HSE06+rVV10": [-5.52, -4.75]}}, "landing_from_below": {"height_A": -0.82, "nearest_neighbours_A": {"Se": [2.39, 2.4, 2.46], "Mo": [2.66]}, "guest_hirshfeld_moment_muB": 0.02, "guest_bader_charge_e": 1.76, "largest_move_of_a_sheet_atom_A": 0.66, "cell_moment_muB": {"r²SCAN+rVV10": 1.0, "HSE06+rVV10": 1.0, "rev-vdW-DF2": 1.0, "RPBE": 1.0}, "highest_filled_and_lowest_empty_level_from_the_upper_vacuum_eV": {"r²SCAN+rVV10": [-5.25, -4.78], "HSE06+rVV10": [-5.57, -4.59]}}, "top_of_the_path": {"height_A": -0.48, "nearest_neighbours_A": {"Se": [2.39, 2.41, 2.46], "Mo": [2.76, 2.84]}, "guest_hirshfeld_moment_muB": 0.05, "guest_bader_charge_e": 1.78, "largest_move_of_a_sheet_atom_A": 0.78, "cell_moment_muB": {"r²SCAN+rVV10": 1.0, "HSE06+rVV10": 1.0, "rev-vdW-DF2": 1.0, "RPBE": 1.0}, "highest_filled_and_lowest_empty_level_from_the_upper_vacuum_eV": {"r²SCAN+rVV10": [-5.44, -5.0], "HSE06+rVV10": [-5.7, -4.93]}, "energy_of_bending_the_sheet_alone_eV": 1.39}, "path": {"about": "From above to below, in r²SCAN+rVV10, without the finer mesh. Energies count from the landing from above, and the images' include the smearing's entropy.", "steps": [{"minimum_eV": 0.0, "height_A": -0.07, "nearest_neighbours_A": {"Se": [2.38, 2.42, 2.43], "Mo": [2.67, 2.85]}}, {"hop": "climbed", "top_eV": 0.33, "images_height_A": [-0.07, -0.09, -0.22, -0.48, -0.82], "images_eV": [0.0, 0.05, 0.14, 0.33, 0.25], "images_cell_moment_muB": [1.0, 1.0, 1.0, 1.0, 1.0]}, {"minimum_eV": 0.25, "height_A": -0.82, "nearest_neighbours_A": {"Se": [2.39, 2.4, 2.46], "Mo": [2.66]}}], "crosses_this_far_from_the_axis_A": 0.6}, "structures": {"about": "Cartesian positions in Å, from r²SCAN+rVV10, of the guest and of 24 of the sheet's atoms about its way.", "cell": [[14.866, 8.583, 0.0], [-14.866, 8.583, 0.0], [0.0, 0.0, 17.0]], "empty": ["Mo 3.38 0.04 -0.09", "Se -3.30 1.85 1.64", "Se -3.29 1.95 -1.73", "Se 1.49 -0.78 -1.33", "Mo -1.69 2.83 -0.02", "Se 0.00 1.38 0.90", "Se -1.67 4.69 1.64", "Se -1.63 4.73 -1.67", "Mo 1.69 2.83 -0.02", "Se 3.30 1.85 1.64", "Se 3.29 1.95 -1.73", "Se 1.67 4.68 1.64", "Se 1.63 4.73 -1.67", "Mo -1.67 -2.89 -0.21", "Se 0.00 -3.60 1.54", "Se 0.00 -3.84 -1.81", "Mo 1.67 -2.88 -0.21", "Se 3.24 -3.75 1.56", "Se -3.24 -3.75 1.56", "Se -3.32 -3.85 -1.78", "Se -4.93 -0.96 1.61", "Se -4.98 -0.91 -1.74", "Mo -3.38 0.04 -0.09", "Se -1.49 -0.77 -1.32"], "landing_from_above": ["Al -0.19 -0.60 -0.14", "Mo 3.35 0.03 -0.10", "Se -3.28 1.78 1.59", "Se -3.28 1.94 -1.71", "Se 1.63 -0.80 -1.72", "Mo -1.65 2.80 -0.01", "Se 0.04 1.42 1.20", "Se -1.66 4.66 1.65", "Se -1.62 4.70 -1.67", "Mo 1.70 2.83 -0.01", "Se 3.32 1.84 1.63", "Se 3.30 1.96 -1.71", "Se 1.67 4.68 1.65", "Se 1.63 4.72 -1.67", "Mo -1.69 -2.81 -0.18", "Se -0.03 -3.64 1.55", "Se -0.01 -3.83 -1.77", "Mo 1.62 -2.80 -0.15", "Se 3.21 -3.71 1.59", "Se -3.24 -3.71 1.57", "Se -3.31 -3.83 -1.78", "Se -4.87 -0.97 1.59", "Se -4.99 -0.92 -1.75", "Mo -3.31 -0.04 -0.14", "Se -1.73 -0.90 -1.93"], "landing_from_below": ["Al -0.27 0.61 -0.66", "Mo 3.37 0.04 -0.10", "Se -3.27 1.84 1.59", "Se -3.27 1.97 -1.74", "Se 1.55 -0.81 -1.51", "Mo -1.62 2.81 -0.04", "Se 0.02 1.48 1.54", "Se -1.64 4.67 1.67", "Se -1.61 4.72 -1.67", "Mo 1.60 2.80 -0.02", "Se 3.29 1.86 1.62", "Se 3.26 1.97 -1.71", "Se 1.64 4.66 1.65", "Se 1.59 4.70 -1.67", "Mo -1.67 -2.86 -0.22", "Se -0.01 -3.60 1.53", "Se 0.00 -3.85 -1.80", "Mo 1.66 -2.87 -0.17", "Se 3.24 -3.74 1.58", "Se -3.24 -3.72 1.55", "Se -3.32 -3.84 -1.79", "Se -4.87 -0.94 1.57", "Se -4.98 -0.91 -1.77", "Mo -3.32 0.02 -0.16", "Se -1.69 -0.92 -1.85"], "top_of_the_path": ["Al -0.49 0.27 -0.43", "Mo 3.39 0.04 -0.06", "Se -3.28 1.80 1.57", "Se -3.27 1.95 -1.74", "Se 1.51 -0.73 -1.45", "Mo -1.61 2.76 -0.02", "Se 0.06 1.52 1.56", "Se -1.65 4.64 1.67", "Se -1.60 4.68 -1.65", "Mo 1.62 2.79 0.04", "Se 3.32 1.86 1.65", "Se 3.26 1.96 -1.68", "Se 1.66 4.68 1.67", "Se 1.60 4.68 -1.64", "Mo -1.68 -2.79 -0.25", "Se -0.05 -3.58 1.51", "Se 0.00 -3.82 -1.80", "Mo 1.63 -2.83 -0.16", "Se 3.22 -3.72 1.58", "Se -3.23 -3.69 1.52", "Se -3.31 -3.84 -1.80", "Se -4.87 -0.95 1.55", "Se -5.00 -0.92 -1.79", "Mo -3.31 -0.02 -0.19", "Se -1.77 -0.97 -2.02"]}, "run_times": ["relaxation with r²SCAN+rVV10 in our DFT code (3 atoms): 7 s on 8 vCPUs (AMD EPYC).", "starting structures, relaxed by the learned potential PET-MAD-S 1.6 (77 atoms): 65 s on 4 vCPUs (AMD EPYC).", "r²SCAN+rVV10 relaxations in our DFT code, with searches for lower electronic states, 32 runs (77 to 78 atoms): 201 to 2,847 s each on 16 vCPUs (AMD EPYC, Intel Xeon).", "a search for resting places and paths, by the learned potential PET-MAD-S 1.6 (78 atoms): 291 s on 8 vCPUs (AMD EPYC).", "r²SCAN+rVV10 climbing elastic band in our DFT code, with a search for lower electronic states at its top, 3 runs (78 atoms): 2,230 to 17,571 s each on 16 vCPUs (AMD EPYC, Intel Xeon).", "single points in our DFT code, with searches for lower electronic states, by r²SCAN+rVV10, rev-vdW-DF2, RPBE, 5 runs (1 to 78 atoms): 148 to 2,787 s each on 16 vCPUs (AMD EPYC, Intel Xeon).", "HSE06+rVV10 single point in our DFT code, started from r²SCAN+rVV10's, with searches for lower electronic states, 3 runs (78 atoms): 64 to 150 s each on one H100.", "single points in our DFT code, with searches for lower electronic states, by r²SCAN+rVV10 (77 atoms): 979 s on 16 vCPUs (Intel Xeon).", "HSE06+rVV10 single point in our DFT code, started from r²SCAN+rVV10's, with searches for lower electronic states, 2 runs (1 to 77 atoms): 21 to 182 s each on one H200.", "r²SCAN+rVV10 relaxation of the solid metal in our DFT code (1 atoms): 6 s on 8 vCPUs (AMD EPYC)."]}